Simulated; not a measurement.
{"material": "Re(0001) on VB(101) (CrB structure)", "family": "metal films on borides", "design": {"metal": "Re(0001)", "substrate": "VB(101)"}, "interface": "Re(0001) on VB(101) (CrB structure)", "metal_structure": "hcp", "model": "A clean film on a clean face, at 0 K. It is strained to a common cell with at least six of its atoms to a layer, and never to a smaller one or a multiple of that, even where the two lattices match, so it usually meets the face at many different sites. The work of adhesion is the work to part them, or twice the metal's surface energy if that is less. The contact angle follows from it by the Young–Dupré equation.", "method": "r²SCAN+rVV10 with PAW at 450 eV, in the DFT code. The learned potential PET-MAD searched for the face's reconstruction and the film's placing, and DFT relaxed the lowest that it found, with the ceramic's lower half held and the film's outer layers rigid. There is no dipole correction. Each material's crystal and surface energy, and an insulator's band edges, were calculated once beforehand, and aren't among this design's timed runs.", "check_against_measurements": {"summary": "The work of adhesion was compared with published wetting, mostly read at second hand (Samsonov 1973, Passerone 2006 and 2007, and others). Nearly all is of liquid drops, whose works were divided by 0.78, the median ratio of the liquids' measured tensions to the calculated surface energies. On 18 pairs, changes were 1.21 J/m² off, against 1.36 for predicting none. All 18 were calculated to wet fully, though 13 were measured at over 90°, perhaps on oxidised faces. Each value is then twice the metal's surface energy, whatever the substrate. With one disputed pair, Cu on TiB₂, the method is no better than predicting no change. The height is unchecked. Those pairs are all on TiB₂, ZrB₂ and HfB₂, so the other borides are unchecked, as are films of Sb, Bi and compounds.", "properties": {"work of adhesion": {"bar": "missed, with an error in a change of 1.21 J/m² where at most 0.45 was allowed, and 55% of signs right where 80% were needed", "least_change_taken_as_resolved": "1.3 J/m²"}}}, "work_of_adhesion_J_per_m2": 4.93, "work_to_part_J_per_m2": 4.93, "work_to_part_before_sides_relax_J_per_m2": 6.35, "work_to_part_by_PET_MAD_J_per_m2": 4.62, "given_back_as_sides_relax_J_per_m2": {"film": 1.09, "ceramic": 0.33}, "contact_angle_degrees": 57, "metal_surface_energy_J_per_m2": 3.21, "ceramic_surface_energy_mean_of_both_faces_J_per_m2": 3.91, "first_layer_above_highest_ceramic_atom_angstrom": 1.58, "first_layer_to_nearest_ceramic_atom": {"Re–V": {"least_angstrom": 2.37, "mean_angstrom": 2.61, "film_atoms": 20, "film_atoms_near_the_least": 12, "near_means_within_angstrom": 0.35}, "Re–B": {"least_angstrom": 2.06, "mean_angstrom": 2.38, "film_atoms": 20, "film_atoms_near_the_least": 14, "near_means_within_angstrom": 0.35}}, "in_the_top_angstrom_of_a_cell_of_the_bare_face": "4 B and 2 V", "area_angstrom2": 135.2, "film_principal_strains": [0.0694, -0.0366], "angle_as_laid_between_film_shortest_in_plane_bond_and_face_shortest_repeat_degrees": 17.5, "k_mesh": [2, 2, 1], "crystals": ["VB is indexed in Cmcm, with a = 3.025 Å, b = 7.993 Å, c = 2.954 Å, as DFT relaxed it. It started from the Crystallography Open Database's entry 2107291, which PET-MAD relaxed first."], "structure_relaxed_by_PET_MAD": {"cell_angstrom": [[8.457, 7.993, 0.0], [-8.457, 7.993, 0.0], [0.0, 0.0, 26.83]], "elements": ["V", "V", "V", "V", "V", "V", "V", "V", "B", "B", "B", "B", "B", "B", "B", "B", "V", "V", "V", "V", "V", "V", "V", "V", "B", "B", "B", "B", "B", "B", "B", "B", "V", "V", "V", "V", "V", "V", "V", "V", "B", "B", "B", "B", "B", "B", "B", "B", "V", "V", "V", "V", "V", "V", "V", "V", "B", "B", "B", "B", "B", "B", "B", "B", "V", "V", "V", "V", "B", "B", "B", "B", "V", "V", "V", "V", "B", "B", "B", "B", "V", "V", "V", "V", "V", "V", "V", "V", "B", "B", "B", "B", "B", "B", "B", "B", "V", "V", "V", "V", "V", "V", "V", "V", "B", "B", "B", "B", "B", "B", "B", "B", "V", "V", "V", "V", "V", "V", "V", "V", "B", "B", "B", "B", "B", "B", "B", "B", "Re", "Re", "Re", "Re", "Re", "Re", "Re", "Re", "Re", "Re", "Re", "Re", "Re", "Re", "Re", "Re", "Re", "Re", "Re", "Re", "Re", "Re", "Re", "Re", "Re", "Re", "Re", "Re", "Re", "Re", "Re", "Re", "Re", "Re", "Re", "Re", "Re", "Re", "Re", "Re", "Re", "Re", "Re", "Re", "Re", "Re", "Re", "Re", "Re", "Re", "Re", "Re", "Re", "Re", "Re", "Re", "Re", "Re", "Re", "Re", "Re", "Re", "Re", "Re", "Re", "Re", "Re", "Re", "Re", "Re", "Re", "Re", "Re", "Re", "Re", "Re", "Re", "Re", "Re", "Re"], "positions_angstrom": [[4.781, 5.207, 5.536], [0.553, 5.207, 5.536], [0.553, 13.201, 5.536], [-3.676, 5.207, 5.536], [6.895, 6.782, 5.536], [2.667, 6.782, 5.536], [-5.79, 6.782, 5.536], [-1.561, 6.782, 5.536], [4.823, 7.44, 5.5], [0.595, 7.44, 5.5], [-7.862, 7.44, 5.5], [-3.634, 7.44, 5.5], [-1.52, 12.542, 5.5], [2.708, 4.549, 5.5], [2.708, 12.542, 5.5], [-1.52, 4.549, 5.5], [-2.591, 9.149, 6.544], [-6.819, 9.149, 6.544], [1.637, 9.149, 6.544], [5.866, 9.149, 6.544], [-0.477, 10.834, 6.545], [-4.705, 10.834, 6.545], [3.752, 10.834, 6.545], [-0.477, 2.84, 6.545], [-2.584, 11.456, 6.384], [1.644, 3.463, 6.384], [1.644, 11.456, 6.384], [-2.584, 3.463, 6.384], [-0.47, 8.526, 6.384], [-4.698, 8.526, 6.384], [3.758, 8.526, 6.384], [-0.47, 0.533, 6.384], [-1.497, 13.18, 7.592], [2.731, 5.187, 7.592], [2.731, 13.18, 7.592], [-1.497, 5.187, 7.592], [4.846, 6.803, 7.592], [0.617, 6.803, 7.592], [0.617, 14.796, 7.592], [-3.611, 6.803, 7.592], [6.967, 7.508, 7.57], [2.738, 7.508, 7.57], [-5.718, 7.508, 7.57], [-1.49, 7.508, 7.57], [-3.604, 12.476, 7.57], [0.624, 4.482, 7.57], [0.624, 12.476, 7.57], [-3.604, 4.482, 7.57], [-0.416, 9.174, 8.627], [-4.645, 9.174, 8.627], [3.812, 9.174, 8.627], [-0.416, 1.181, 8.627], [-2.53, 10.809, 8.627], [1.698, 2.816, 8.627], [1.698, 10.809, 8.627], [-2.53, 2.816, 8.627], [-0.416, 11.488, 8.627], [-4.645, 11.488, 8.627], [3.812, 11.488, 8.627], [-0.416, 3.495, 8.627], [-2.53, 8.496, 8.627], [-6.759, 8.496, 8.627], [1.698, 8.496, 8.627], [5.926, 8.496, 8.627], [4.891, 5.187, 9.695], [0.664, 5.188, 9.719], [0.675, 13.158, 9.73], [-3.57, 5.19, 9.731], [4.906, 7.477, 9.712], [0.669, 7.485, 9.715], [-7.778, 7.466, 9.696], [-3.57, 7.475, 9.711], [7.015, 6.797, 9.691], [2.786, 6.814, 9.732], [-5.68, 6.794, 9.72], [-1.458, 6.816, 9.719], [-1.44, 12.497, 9.695], [2.779, 4.524, 9.717], [2.785, 12.498, 9.732], [-1.443, 4.523, 9.713], [-2.5, 9.17, 10.724], [-6.714, 9.151, 10.743], [1.769, 9.14, 10.799], [6.001, 9.186, 10.671], [-0.37, 10.807, 10.767], [-4.605, 10.811, 10.668], [3.891, 10.843, 10.786], [-0.348, 2.848, 10.761], [-2.489, 11.507, 10.699], [1.742, 3.528, 10.736], [1.749, 11.486, 10.762], [-2.468, 3.54, 10.752], [-0.376, 8.49, 10.738], [-4.621, 8.468, 10.726], [3.872, 8.47, 10.73], [-0.352, 0.467, 10.705], [-1.415, 13.135, 11.838], [2.802, 5.214, 11.938], [2.81, 13.129, 11.972], [-1.402, 5.222, 11.882], [4.986, 6.805, 11.922], [0.688, 6.845, 11.864], [0.693, 14.75, 11.869], [-3.55, 6.874, 11.929], [7.084, 7.466, 11.774], [2.866, 7.491, 11.889], [-5.67, 7.45, 11.872], [-1.449, 7.493, 11.853], [-3.529, 12.506, 11.778], [0.723, 4.52, 11.866], [0.677, 12.446, 11.895], [-3.501, 4.547, 11.89], [-0.356, 9.147, 12.774], [-4.636, 9.225, 12.73], [4.036, 9.196, 12.734], [-0.32, 1.181, 12.727], [-2.547, 10.796, 12.719], [1.814, 2.786, 12.757], [1.878, 10.774, 12.79], [-2.32, 2.814, 12.77], [-0.365, 11.319, 12.95], [-4.574, 11.437, 12.617], [4.014, 11.498, 13.001], [-0.252, 3.543, 12.935], [-2.498, 8.6, 12.81], [-6.723, 8.439, 12.874], [1.864, 8.533, 12.995], [6.076, 8.566, 12.607], [-2.608, 16.197, 14.632], [0.468, 12.939, 14.097], [0.022, 15.442, 14.644], [-0.497, 18.275, 14.89], [3.116, 9.014, 14.916], [2.753, 12.04, 14.83], [2.713, 14.828, 14.127], [2.067, 17.377, 14.844], [1.602, 20.331, 14.758], [5.17, 10.854, 14.951], [4.984, 13.345, 14.045], [4.867, 16.485, 14.785], [4.064, 19.349, 14.687], [3.766, 22.292, 14.565], [7.471, 12.795, 14.663], [7.058, 15.22, 14.135], [6.782, 18.96, 14.953], [-2.216, 13.512, 14.406], [9.66, 15.027, 14.555], [0.675, 9.963, 14.824], [-1.533, 14.942, 16.769], [1.336, 11.326, 16.938], [1.075, 14.125, 16.67], [0.542, 16.854, 16.924], [-4.122, 15.688, 16.881], [3.839, 10.489, 17.038], [3.6, 13.414, 16.868], [3.129, 16.089, 16.862], [2.649, 18.947, 16.892], [-2.03, 17.649, 16.956], [6.035, 12.502, 16.865], [5.68, 15.235, 16.89], [5.149, 18.099, 16.88], [4.824, 20.942, 16.701], [0.122, 19.71, 16.998], [8.15, 14.488, 16.748], [7.644, 17.25, 16.926], [-1.029, 12.346, 16.934], [2.301, 21.739, 16.918], [1.695, 8.423, 16.94], [-2.56, 16.148, 19.105], [0.4, 12.551, 19.105], [-0.023, 15.348, 19.105], [-0.446, 18.146, 19.105], [3.36, 8.954, 19.105], [2.937, 11.751, 19.105], [2.514, 14.549, 19.105], [2.092, 17.347, 19.105], [1.669, 20.144, 19.105], [5.474, 10.952, 19.105], [5.051, 13.75, 19.105], [4.628, 16.548, 19.105], [4.206, 19.345, 19.105], [3.783, 22.143, 19.105], [7.588, 12.95, 19.105], [7.166, 15.748, 19.105], [6.743, 18.546, 19.105], [-2.137, 13.35, 19.105], [9.702, 14.949, 19.105], [0.823, 9.753, 19.105], [-1.573, 14.949, 21.33], [1.387, 11.352, 21.33], [0.964, 14.15, 21.33], [0.541, 16.947, 21.33], [-4.11, 15.748, 21.33], [3.924, 10.552, 21.33], [3.501, 13.35, 21.33], [3.078, 16.148, 21.33], [2.655, 18.946, 21.33], [-1.996, 17.746, 21.33], [6.038, 12.551, 21.33], [5.615, 15.348, 21.33], [5.192, 18.146, 21.33], [4.769, 20.944, 21.33], [0.118, 19.745, 21.33], [8.152, 14.549, 21.33], [7.729, 17.347, 21.33], [-1.15, 12.151, 21.33], [2.232, 21.743, 21.33], [1.81, 8.554, 21.33]]}, "structure_relaxed_by_DFT": {"cell_angstrom": [[8.457, 7.993, 0.0], [-8.457, 7.993, 0.0], [0.0, 0.0, 26.83]], "elements": ["V", "V", "V", "V", "V", "V", "V", "V", "B", "B", "B", "B", "B", "B", "B", "B", "V", "V", "V", "V", "V", "V", "V", "V", "B", "B", "B", "B", "B", "B", "B", "B", "V", "V", "V", "V", "V", "V", "V", "V", "B", "B", "B", "B", "B", "B", "B", "B", "V", "V", "V", "V", "V", "V", "V", "V", "B", "B", "B", "B", "B", "B", "B", "B", "V", "V", "V", "V", "B", "B", "B", "B", "V", "V", "V", "V", "B", "B", "B", "B", "V", "V", "V", "V", "V", "V", "V", "V", "B", "B", "B", "B", "B", "B", "B", "B", "V", "V", "V", "V", "V", "V", "V", "V", "B", "B", "B", "B", "B", "B", "B", "B", "V", "V", "V", "V", "V", "V", "V", "V", "B", "B", "B", "B", "B", "B", "B", "B", "Re", "Re", "Re", "Re", "Re", "Re", "Re", "Re", "Re", "Re", "Re", "Re", "Re", "Re", "Re", "Re", "Re", "Re", "Re", "Re", "Re", "Re", "Re", "Re", "Re", "Re", "Re", "Re", "Re", "Re", "Re", "Re", "Re", "Re", "Re", "Re", "Re", "Re", "Re", "Re", "Re", "Re", "Re", "Re", "Re", "Re", "Re", "Re", "Re", "Re", "Re", "Re", "Re", "Re", "Re", "Re", "Re", "Re", "Re", "Re", "Re", "Re", "Re", "Re", "Re", "Re", "Re", "Re", "Re", "Re", "Re", "Re", "Re", "Re", "Re", "Re", "Re", "Re", "Re", "Re"], "positions_angstrom": [[4.781, 5.207, 5.536], [0.553, 5.207, 5.536], [0.553, 13.201, 5.536], [-3.676, 5.207, 5.536], [6.895, 6.782, 5.536], [2.667, 6.782, 5.536], [-5.79, 6.782, 5.536], [-1.561, 6.782, 5.536], [4.823, 7.44, 5.5], [0.595, 7.44, 5.5], [-7.862, 7.44, 5.5], [-3.634, 7.44, 5.5], [-1.52, 12.542, 5.5], [2.708, 4.549, 5.5], [2.708, 12.542, 5.5], [-1.52, 4.549, 5.5], [-2.591, 9.149, 6.544], [-6.819, 9.149, 6.544], [1.637, 9.149, 6.544], [5.866, 9.149, 6.544], [-0.477, 10.834, 6.545], [-4.705, 10.834, 6.545], [3.752, 10.834, 6.545], [-0.477, 2.84, 6.545], [-2.584, 11.456, 6.384], [1.644, 3.463, 6.384], [1.644, 11.456, 6.384], [-2.584, 3.463, 6.384], [-0.47, 8.526, 6.384], [-4.698, 8.526, 6.384], [3.758, 8.526, 6.384], [-0.47, 0.533, 6.384], [-1.497, 13.18, 7.592], [2.731, 5.187, 7.592], [2.731, 13.18, 7.592], [-1.497, 5.187, 7.592], [4.846, 6.803, 7.592], [0.617, 6.803, 7.592], [0.617, 14.796, 7.592], [-3.611, 6.803, 7.592], [6.967, 7.508, 7.57], [2.738, 7.508, 7.57], [-5.718, 7.508, 7.57], [-1.49, 7.508, 7.57], [-3.604, 12.476, 7.57], [0.624, 4.482, 7.57], [0.624, 12.476, 7.57], [-3.604, 4.482, 7.57], [-0.416, 9.174, 8.627], [-4.645, 9.174, 8.627], [3.812, 9.174, 8.627], [-0.416, 1.181, 8.627], [-2.53, 10.809, 8.627], [1.698, 2.816, 8.627], [1.698, 10.809, 8.627], [-2.53, 2.816, 8.627], [-0.416, 11.488, 8.627], [-4.645, 11.488, 8.627], [3.812, 11.488, 8.627], [-0.416, 3.495, 8.627], [-2.53, 8.496, 8.627], [-6.759, 8.496, 8.627], [1.698, 8.496, 8.627], [5.926, 8.496, 8.627], [4.892, 5.182, 9.686], [0.66, 5.182, 9.707], [0.671, 13.157, 9.724], [-3.572, 5.187, 9.722], [4.91, 7.477, 9.716], [0.673, 7.478, 9.722], [-7.779, 7.47, 9.695], [-3.567, 7.476, 9.706], [7.009, 6.806, 9.688], [2.788, 6.813, 9.729], [-5.685, 6.799, 9.711], [-1.456, 6.816, 9.711], [-1.44, 12.498, 9.697], [2.784, 4.521, 9.71], [2.787, 12.492, 9.73], [-1.442, 4.522, 9.711], [-2.496, 9.172, 10.71], [-6.708, 9.16, 10.737], [1.763, 9.132, 10.792], [5.999, 9.194, 10.664], [-0.369, 10.798, 10.75], [-4.608, 10.801, 10.659], [3.886, 10.832, 10.778], [-0.353, 2.849, 10.753], [-2.482, 11.513, 10.699], [1.744, 3.528, 10.726], [1.75, 11.482, 10.746], [-2.471, 3.542, 10.74], [-0.378, 8.48, 10.736], [-4.618, 8.465, 10.714], [3.873, 8.461, 10.726], [-0.342, 0.469, 10.698], [-1.394, 13.136, 11.832], [2.827, 5.182, 11.882], [2.805, 13.126, 11.942], [-1.412, 5.218, 11.874], [5.0, 6.82, 11.935], [0.699, 6.856, 11.885], [0.706, 14.749, 11.862], [-3.559, 6.853, 11.896], [7.112, 7.455, 11.806], [2.868, 7.457, 11.923], [-5.658, 7.456, 11.86], [-1.454, 7.484, 11.827], [-3.509, 12.519, 11.812], [0.737, 4.54, 11.869], [0.691, 12.443, 11.856], [-3.503, 4.532, 11.878], [-0.358, 9.135, 12.773], [-4.634, 9.224, 12.726], [4.029, 9.169, 12.736], [-0.302, 1.193, 12.719], [-2.54, 10.782, 12.722], [1.797, 2.789, 12.751], [1.865, 10.776, 12.777], [-2.325, 2.815, 12.762], [-0.362, 11.301, 12.947], [-4.579, 11.415, 12.604], [4.003, 11.467, 12.996], [-0.248, 3.568, 12.949], [-2.517, 8.598, 12.788], [-6.719, 8.438, 12.869], [1.852, 8.556, 13.026], [6.097, 8.589, 12.6], [-2.641, 16.188, 14.6], [0.483, 12.964, 14.023], [0.035, 15.442, 14.64], [-0.482, 18.29, 14.857], [3.105, 9.139, 14.926], [2.737, 12.027, 14.832], [2.711, 14.826, 14.114], [2.106, 17.387, 14.834], [1.576, 20.385, 14.73], [5.209, 10.853, 14.954], [4.96, 13.334, 14.032], [4.917, 16.545, 14.811], [4.008, 19.429, 14.661], [3.72, 22.35, 14.506], [7.433, 12.822, 14.656], [7.046, 15.201, 14.074], [6.723, 19.017, 14.936], [-2.255, 13.532, 14.404], [9.597, 15.127, 14.653], [0.618, 10.003, 14.831], [-1.525, 14.92, 16.74], [1.366, 11.308, 16.929], [1.104, 14.097, 16.602], [0.575, 16.83, 16.884], [-4.123, 15.672, 16.816], [3.889, 10.45, 17.034], [3.616, 13.387, 16.825], [3.155, 16.064, 16.815], [2.676, 18.902, 16.878], [-1.99, 17.612, 16.903], [6.058, 12.453, 16.857], [5.703, 15.207, 16.832], [5.166, 18.096, 16.854], [4.85, 20.906, 16.706], [0.153, 19.673, 16.932], [8.137, 14.447, 16.758], [7.664, 17.237, 16.906], [-0.975, 12.366, 16.871], [2.315, 21.709, 16.84], [1.712, 8.387, 16.921], [-2.542, 16.15, 19.066], [0.417, 12.553, 19.066], [-0.006, 15.35, 19.066], [-0.428, 18.148, 19.066], [3.377, 8.956, 19.066], [2.954, 11.753, 19.066], [2.532, 14.551, 19.066], [2.109, 17.349, 19.066], [1.686, 20.146, 19.066], [5.491, 10.954, 19.066], [5.068, 13.752, 19.066], [4.646, 16.549, 19.066], [4.223, 19.347, 19.066], [3.8, 22.145, 19.066], [7.606, 12.952, 19.066], [7.183, 15.75, 19.066], [6.76, 18.548, 19.066], [-2.12, 13.352, 19.066], [9.72, 14.951, 19.066], [0.84, 9.755, 19.066], [-1.556, 14.951, 21.291], [1.404, 11.354, 21.291], [0.981, 14.151, 21.291], [0.558, 16.949, 21.291], [-4.093, 15.75, 21.291], [3.941, 10.554, 21.291], [3.518, 13.352, 21.291], [3.095, 16.15, 21.291], [2.672, 18.947, 21.291], [-1.979, 17.748, 21.291], [6.055, 12.553, 21.291], [5.632, 15.35, 21.291], [5.209, 18.148, 21.291], [4.787, 20.946, 21.291], [0.135, 19.747, 21.291], [8.169, 14.551, 21.291], [7.746, 17.349, 21.291], [-1.133, 12.153, 21.291], [2.25, 21.745, 21.291], [1.827, 8.556, 21.291]]}, "notes_on_the_results": {"warnings": ["The ceramic's top, from which the height is taken, is at its highest B, and 0.21 Å above the bare face's. Of the atoms in its outer 1 Å, 4 of 16 B have risen by 0.13 to 0.21 Å, 5 of 16 V have risen by 0.10 to 0.16 Å and 5 of 16 B have sunk by 0.11 to 0.22 Å. The rest have kept their heights within 0.1 Å."]}, "run_times": ["search of a film's placings with PET-MAD (208 atoms): 149 s on 16 vCPUs (Intel Xeon).", "r²SCAN+rVV10 relaxation of a slab, 6 runs (80 to 208 atoms): 69 to 848 s each on 16 vCPUs (AMD EPYC, Intel Xeon)."]}